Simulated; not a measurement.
{"formula": "BaSrAu2As2", "space_group": "P-3m1", "property": "Bader charges", "method": {"name": "r²SCAN+rVV10, with Bader's analysis of the density", "program": "our DFT code", "known_error": "In our tests on over 100 crystals, our DFT code's and VASP's mean charges of an element differed by 0.01 e in the median, and by about 0.3 e at most, in perchlorates, where our DFT code's match a calculation with all the electrons."}, "notes": ["A Bader charge is not an oxidation state: in a salt it's usually smaller, and in an alloy it also counts how the atoms share the space.", "Our own script averages the atoms' charges, and gives any maximum of the density on a bond between two like atoms of a non-metal or metalloid to those atoms.", "Electrons between the atoms, as in an electride, count as an atom's unless the density has a maximum there.", "The values leave out spin–orbit coupling."], "values": {"mean_charges_e": {"Ba": 1.36, "Sr": 1.47, "Au": -0.67, "As": -0.75}, "mean_basin_volumes_Å3": {"Ba": 26.1, "Sr": 18.6, "Au": 27.4, "As": 27.1}}, "structure": {"cell": {"a": 4.513, "c": 8.721}, "sites": [["Ba", "1a", 0, 0, 0], ["Sr", "1b", 0, 0, 0.5], ["Au", "2d", "1/3", "2/3", 0.2653], ["As", "2d", "1/3", "2/3", 0.7411]], "relaxed_in": "r²SCAN+rVV10", "starting_structure": "a calculated one from the Open Quantum Materials Database"}, "ground_state": {"method": "r²SCAN+rVV10", "program": "our DFT code", "energy_above_hull_meV_per_atom": 0, "magnetic_order": "none"}, "run_times": {"this_property": ["Our DFT code, r²SCAN+rVV10 single point with Bader charges (6 atoms, 726 k-points): 20 s on 4 vCPUs (AMD EPYC)."]}}